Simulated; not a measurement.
{"formula": "AgCoPtO4", "space_group": "Imma", "property": "band gap", "method": {"name": "HSE06, without phonons or spin–orbit coupling, but for the values that name the coupling", "program": "dft", "known_error": "In our tests on eight compounds of Cr, Fe, Co or Ni without moments, HSE06's gap was always wider than the measured one, by 0.5 to 2.3 eV, about as much as it lay above plain r²SCAN's."}, "notes": ["If this gap lies between the filled and the empty d levels of Co, HSE06 may overstate it, since in pyrite it sets such levels over 1 eV farther apart than GW does (Zhang and Jiang, 2021, Front. Chem. 9, 747972).", "HSE06's band edges were sought on its k-mesh, at points where the ground state's bands lie at or near their edges, and where its own levels pointed to a narrower gap. So a place that symmetry doesn't fix is usually taken from those bands, and is only rough.", "Coordinates of k are in the reciprocal axes of the conventional cell."], "structure": {"cell": {"a": 5.795, "b": 6.385, "c": 8.645}, "sites": [["Ag", "4e", 0, 0.25, 0.6561], ["Co", "4c", 0.25, 0.25, 0.25], ["Pt", "4a", 0, 0, 0], ["O", "8h", 0, 0.0546, 0.2328], ["O", "8i", 0.2186, 0.25, 0.0265]], "relaxed_in": "r²SCAN+U (U = 2.3 eV on Co)", "starting_structure": "a calculated one from the Alexandria database"}, "values": {"band_gap_eV": 2.39, "gap_type": "indirect", "valence_top_at": "near k = (0, 0.4, 0)", "conduction_bottom_at": "near k = (0.46, 0.31, 0)", "least_direct_gap_eV": 2.57, "least_direct_gap_at": "near k = (0.36, 0.36, 0)", "band_gap_with_spin_orbit_eV": 2.42}, "ground_state": {"method": "r²SCAN+U", "program": "dft", "energy_above_hull_meV_per_atom": 57, "band_gap_eV": 1.32, "band_gap_with_spin_orbit_eV": 1.36, "magnetic_order": "none"}, "notes_on_the_results": {"notes": ["The gap with spin–orbit coupling is HSE06's, plus the 0.03 eV that the coupling adds to the gap in r²SCAN on this structure."]}, "run_times": {"this_property": ["HSE06 single point with band energies (14 atoms, 5×5×5 k-mesh, bands at 9 k-points): 28 s on 16 vCPUs (AMD EPYC).", "r²SCAN single point, 2 runs (14 atoms): 8 s (4×4×4 k-mesh) and 13 s (288 k-points) on 4 vCPUs.", "r²SCAN single point with band energies, 3 runs (14 atoms, 4×4×4 k-mesh): from 9 s (bands at 20 k-points) to 18 s (bands at 94 k-points) on 4 vCPUs (Intel Xeon), summing to 38 s.", "r²SCAN+SOC single point with band energies (14 atoms, 4×4×4 k-mesh, with a search for the band edges over many further k-points): 10 s on 16 vCPUs (AMD EPYC).", "Together these used 14 vCPU-minutes.", "Of these, the runs added for a hybrid functional (methods run: HSE06) used 7.5 vCPU-minutes.", "Of these, the runs added for a study of the band edges with spin–orbit coupling (methods run: r²SCAN, r²SCAN+SOC) used 6.6 vCPU-minutes.", "A calculation may also rest on runs that weren't added for it."]}}